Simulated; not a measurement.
{"formula": "NdCo2B2", "space_group": "P2_1/c", "property": "orbital make-up of the electronic states", "method": {"name": "r²SCAN, with Löwdin's projections of the states", "program": "our DFT code", "known_error": "In our tests on 61 crystals, our DFT code and VASP agreed within 0.05 eV on a centre and 1 point on a share nine times in ten, but another choice of orbitals often changes a share by 10 to 60% of itself, and typically moves a centre by 0.1 eV, or by 0.3 for an early metal's d and 0.7 for a metal's p."}, "notes": ["Our DFT code projects the states on free atoms' orbitals, made orthogonal by Löwdin's method, and our own script averages over energy, so counts and shares are approximate.", "A shell's centre is the mean energy of the middle 80% of its filled states, over all its element's atoms, and its marks are the means around their 10% and 90% points. Its count includes its share of the bonds, so a formally empty shell has one too.", "Energies are from the Fermi level, and states are counted down to −12 eV, or −17 for Nd 5d and B 2p. A shell may have gaps between its marks, so its centre is a mean and needn't be a level. Weight in a distant band can pull a mark far out, and the centre too.", "Densities of states are of both spins, and are converged to about 5%, except beside narrow peaks and in dips. Those at the Fermi level are averaged over about 0.1 eV, so beside a steep edge they take in its tail.", "The rest of the states lies in shells that aren't named, such as most elements' outer s, or in no orbital, as between the atoms. Most metals' empty p shells aren't projected on, so their neighbours' counts and shares take in part of that weight.", "The d shell of Nd is wide enough to take in part of the neighbours' states, so its weight in the filled states and at the Fermi level can be too high.", "The remaining notes are on the crystal's structure and ground state.", "A measured crystal that otherwise matches it is reported with a distortion to a lower symmetry, which the calculated one lacks.", "A real form can lie above another if it is made at high pressure or temperature. DFT can also misrank two forms, as r²SCAN puts rutile above anatase, and hcp Co above bcc.", "Nd is calculated as trivalent, with its 4f electrons held in the core, so their moment and levels are left out. Its PAW file is pslibrary's, regenerated with an added f projector that was set by agreement with VASP.", "r²SCAN puts the magnetic metals Cr, Fe and Co too low in energy beside many of their compounds, so one that has been made can seem unstable, most of all where that element is among its competing phases."], "caution": "The crystal's structure or ground state is in some doubt; see the notes after the results.", "structure": {"cell": {"a": 6.741, "b": 5.75, "c": 6.443, "beta": 92.83}, "sites": [["Nd", "4e", 0.2461, 0.1216, 0.4895], ["Co", "4e", 0.1338, 0.6748, 0.3107], ["Co", "4e", 0.3821, 0.6046, 0.6119], ["B", "4e", 0.0728, 0.5674, 0.6035], ["B", "4e", 0.4256, 0.6441, 0.3145]], "relaxed_in": "r²SCAN", "starting_structure": "a measured one from the Crystallography Open Database"}, "values": {"filled_shells": {"Nd 5d": {"electrons_per_atom": 2.1, "centre_eV": -2.93, "lower_mark_eV": -7.4, "upper_mark_eV": -0.6}, "Co 3d": {"electrons_per_atom": 7.8, "centre_eV": -1.92, "lower_mark_eV": -4.1, "upper_mark_eV": -0.6}, "B 2p": {"electrons_per_atom": 2.6, "centre_eV": -3.36, "lower_mark_eV": -6.0, "upper_mark_eV": -1.2}}, "states_at_the_fermi_level_per_eV_per_atom": 0.44, "mean_states_per_eV_per_atom_in_ranges_from_the_fermi_level": {"−1.5 to 0 eV": 1.15, "−0.3 to 0 eV": 0.58, "0 to 0.3 eV": 0.4, "0 to 1.5 eV": 0.46}, "shares_at_the_fermi_level_percent": {"Co 3d": 58, "B 2p": 19, "Nd 5d": 16, "the rest": 7}, "states_at_the_fermi_level_per_eV_per_atom_of_its_element": {"Nd 5d": 0.35, "Co 3d": 0.63, "B 2p": 0.21}}, "ground_state": {"method": "r²SCAN", "program": "our DFT code", "energy_above_hull_meV_per_atom": 57, "magnetic_order_without_4f_moments": "none"}, "notes_on_the_results": {"notes": ["Within 1.5 eV of the Fermi level the density of states, per eV and atom and averaged over about 0.1 eV, is highest (1.79) at −1.20 eV. It stays above half of that from −1.68 to −0.43 eV, which reaches beyond those 1.5 eV. Within 1.5 eV of the Fermi level it is lowest (0.36) at +0.60 eV.", "The remaining notes are on the crystal's structure and ground state.", "The crystal's relaxation began in space group P-1 with 20 atoms in the primitive cell, and ended within 0.03 Å of the higher symmetry of space group P2_1/c.", "The crystal lies 57 meV per atom above another structure of this formula, one from the Materials Project in space group I4/mmm."]}, "run_times": {"this_property": ["Our DFT code, r²SCAN single point with density of states (20 atoms, 6×6×6 k-mesh, 1,200-point k-mesh for the density of states): 2.8 min on 16 vCPUs (AMD EPYC)."]}}